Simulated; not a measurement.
{"material": "amorphous SiO₂/largely crystalline HfO₂ with an oxide layer of 75% Tb and 25% Mg", "family": "dipole layers between amorphous silica and largely crystalline hafnia", "design": {"dopant": "Tb", "codopant": "Mg", "share": 25}, "added_cations_1e14_per_cm2": {"Mg": 1.81, "Tb": 5.44}, "method": "Learned potentials made this structure. NEP89 quenched the two films, and PET-MAD relaxed them, and then, with every mass set to 25 u, melted the middle of the stack at 5000 K, held it at 3200 K for 4.5 ps, cooled it to 1400 K in 9 ps and then to 100 K, and relaxed it. r²SCAN in our DFT code at 500 eV (PAW, Γ point, dipole correction) then relaxed it for up to 12 steps, towards 0.12 eV/Å. Atoms tagged 0 stayed where the potentials put them, and those tagged 2 moved as one body. The undoped stacks' and crystalline oxides' values were calculated beforehand in our DFT code, with the same PAW files. A threshold shift is the vacuum step of a blank, which is the same stack with a layer of HfO₂, less this stack's. The learned potential is poor for open 4f shells, so it melted Y in place of Tb, and only the DFT relaxation tells the two apart. There Tb is trivalent, with its 4f electrons held in the core, so their levels are left out of the gap.", "check_against_measurements": "This method missed its check: for six elements, differences between mean shifts were 0.32 V off, where 0.25 was allowed and predicting no change gives 0.44. That supports a large change's direction, and not its size. The other quantities are unchecked. No measured shift was compared for Tb.", "limits": "There is no silicon channel, gate metal or fixed charge, and the layer was put at the interface by hand. The potentials have no explicit long-range electrostatics. PET-MAD's energies favour large dipoles more than r²SCAN's do, so it probably exaggerates differences between layers. The slab's free faces can set its gap. The melt's height is fixed by an assumed volume for each oxide, which the added thickness mostly repeats.", "note": "This is one small glass. Its step scatters from glass to glass by 0.6 to 1.2 V, depending on the layer, so only the mean of many is a prediction. A state's shares are as our DFT code divides it among the atoms, and another division would give other shares.", "caution": "Some of these results are doubtful; see the notes after them.", "zero_of_the_shifts": "The blank only adds HfO₂ to HfO₂, which should shift nothing, yet its vacuum step lies 0.26 ± 0.05 V from that of the stack with no layer, for an unknown cause. So the zero of these shifts is unsure by about that much, and those from the blank were mostly more negative than the measured ones.", "threshold_shift_of_all_cells_V": {"mean": -0.389, "standard_error": 0.071, "cells": 128, "mean_from_the_stack_with_no_layer": -0.124}, "r2SCAN": {"vacuum_step_hafnia_less_silica_eV": -0.755, "slab_gap_eV": 3.925, "highest_filled_state_shares": {"O": 0.95, "Si": 0.0, "Hf": 0.01, "Tb": 0.04, "Mg": 0.0}, "lowest_empty_state_shares": {"O": 0.4, "Si": 0.0, "Hf": 0.59, "Tb": 0.0, "Mg": 0.0}, "threshold_shift_V": -0.271, "largest_force_left_eV_per_angstrom": 0.314, "dopants": {"Mg": {"effective_coordination_number": 3.99, "oxygen_bond_angstrom": 1.974, "share_of_its_oxygens_on_Si": 0.33, "share_of_its_oxygens_on_Hf": 0.33}, "Tb": {"effective_coordination_number": 4.89, "oxygen_bond_angstrom": 2.262, "share_of_its_oxygens_on_Si": 0.44, "share_of_its_oxygens_on_Hf": 0.52}}, "Si_O_Si_bridges": 43, "oxygens_on_one_Si": 10, "O_O_bonds": 0}, "structure_from_the_learned_potentials": {"cell_angstrom": [10.5, 10.5, 29.0], "elements": "O Si O Si O O O O O O Si O Si O O O O Si O Si O O O Si O O Si O O O O Si Si Si O O Si O Si O O O O O O O Si Si Si O Si O Si Si O Si O O O O Si O Si Si O O O O O O Si O O Hf O O O O O O O Hf O O Hf O O Hf Hf Hf Hf O O O O O Hf O O O O O Hf O Hf Hf Hf O Hf O Hf Hf O O O Hf O Hf Hf O O O O Hf O O O O O O Hf O O Hf O O Hf O O Hf Hf O O O Tb O Mg O O O O O O Tb O Tb Tb O O Tb O Mg Tb", "tags": "1000110001011011010110111001100111110001110011100010011110000100000001001121121222111222111222112121122121211221121121122122122221122211211222111111111111111111111", "positions_angstrom": [[1.267, 3.227, 10.25], [8.499, 0.38, 6.455], [6.005, 5.307, 8.047], [9.253, 5.872, 6.99], [6.988, 2.485, 12.08], [6.902, 3.922, 10.021], [2.183, 1.842, 8.235], [8.112, 10.235, 7.898], [0.698, 2.908, 6.315], [6.005, 8.926, 9.233], [9.8, 2.844, 7.162], [8.082, 7.098, 10.801], [0.996, 1.898, 9.359], [5.594, 0.103, 7.428], [2.858, 5.174, 11.416], [8.967, 0.887, 11.23], [1.512, 9.627, 7.904], [4.757, 8.435, 10.152], [10.091, 1.973, 8.499], [9.34, 7.458, 9.817], [4.317, 4.208, 9.625], [7.318, 10.379, 5.443], [6.724, 0.852, 9.917], [4.338, 5.296, 10.804], [4.529, 9.481, 11.32], [7.854, 5.862, 6.157], [1.434, 7.113, 6.14], [0.202, 9.755, 12.434], [3.067, 8.441, 9.782], [1.994, 0.681, 5.875], [9.397, 4.352, 7.528], [10.117, 10.279, 11.004], [9.81, 2.042, 16.55], [1.71, 3.946, 11.633], [9.611, 6.967, 12.937], [4.837, 6.809, 10.501], [5.011, 2.874, 6.24], [5.503, 6.865, 5.939], [4.252, 7.87, 5.947], [9.62, 9.076, 9.993], [1.756, 7.226, 12.705], [0.902, 0.572, 10.311], [9.069, 6.907, 8.253], [4.816, 9.271, 5.231], [0.181, 6.801, 10.507], [0.514, 4.87, 12.248], [6.827, 4.019, 11.655], [2.5, 8.381, 8.296], [2.096, 2.129, 6.631], [8.59, 2.023, 6.432], [0.442, 6.498, 12.113], [5.71, 4.23, 5.659], [5.738, 3.947, 8.923], [8.076, 6.651, 12.404], [6.351, 5.356, 18.14], [7.35, 0.992, 11.47], [9.843, 0.785, 17.692], [1.685, 7.072, 7.76], [0.053, 6.23, 6.022], [9.991, 10.393, 6.149], [1.025, 9.971, 6.374], [7.89, 5.006, 12.322], [6.66, 10.376, 8.61], [6.28, 5.552, 6.446], [3.852, 8.416, 7.414], [5.303, 1.534, 5.358], [3.381, 3.003, 6.206], [5.571, 2.79, 7.784], [1.128, 8.597, 5.546], [4.85, 6.285, 15.563], [5.718, 0.02, 5.805], [2.946, 6.941, 5.455], [0.958, 2.629, 19.667], [8.033, 9.217, 18.017], [6.423, 9.217, 21.949], [2.314, 5.352, 15.119], [3.128, 2.064, 15.618], [6.421, 3.97, 21.95], [9.838, 8.206, 18.005], [8.174, 3.644, 23.761], [8.173, 8.896, 23.762], [4.671, 5.085, 22.244], [3.384, 0.098, 13.639], [1.146, 0.122, 20.008], [9.88, 1.329, 19.717], [9.922, 9.219, 21.945], [1.18, 1.202, 23.708], [8.172, 10.333, 22.235], [1.264, 4.146, 18.427], [2.919, 1.445, 19.606], [7.99, 4.128, 18.351], [9.925, 1.244, 21.754], [4.674, 1.202, 23.708], [2.919, 3.972, 21.951], [2.226, 2.968, 12.748], [8.193, 9.177, 15.978], [4.673, 10.332, 22.236], [4.623, 0.095, 20.03], [1.17, 3.642, 23.769], [9.901, 5.192, 18.219], [5.335, 4.73, 11.999], [6.422, 6.495, 21.759], [2.922, 7.748, 23.34], [8.117, 5.363, 20.1], [2.922, 2.495, 23.336], [4.672, 4.014, 18.625], [9.922, 2.498, 23.336], [3.029, 7.992, 17.824], [3.12, 0.158, 15.593], [1.168, 8.895, 23.763], [1.172, 5.083, 22.243], [9.876, 6.774, 19.574], [8.301, 2.624, 19.676], [2.925, 1.248, 21.748], [6.269, 2.875, 18.173], [2.905, 6.812, 19.656], [4.668, 3.642, 23.764], [6.401, 6.753, 19.609], [4.701, 9.364, 18.257], [9.925, 3.967, 21.949], [8.165, 1.205, 23.706], [1.176, 7.815, 19.759], [1.178, 6.455, 23.712], [1.171, 10.335, 22.235], [8.082, 7.863, 19.688], [2.927, 6.498, 21.756], [2.921, 9.223, 21.954], [9.922, 6.494, 21.759], [8.174, 6.454, 23.714], [4.647, 5.357, 20.133], [6.429, 1.446, 19.623], [6.42, 1.245, 21.75], [4.673, 8.892, 23.762], [6.423, 7.746, 23.34], [1.237, 5.338, 20.112], [3.048, 0.197, 17.961], [9.922, 7.75, 23.338], [4.683, 7.903, 19.779], [6.43, 0.075, 18.174], [6.42, 2.497, 23.334], [8.174, 5.084, 22.241], [4.672, 6.452, 23.718], [1.296, 9.701, 15.754], [4.663, 2.591, 20.055], [3.764, 6.141, 13.687], [7.064, 7.324, 13.414], [5.176, 9.887, 13.056], [6.362, 8.031, 17.786], [8.557, 3.002, 16.791], [6.915, 10.46, 12.588], [8.256, 0.051, 20.01], [10.014, 1.434, 15.072], [4.752, 9.59, 16.155], [6.112, 7.947, 15.336], [2.946, 5.403, 18.125], [2.5, 9.233, 12.281], [9.868, 9.819, 14.671], [0.591, 3.044, 16.808], [2.989, 2.953, 18.237], [1.696, 3.31, 14.819], [4.337, 8.158, 13.643], [3.191, 6.45, 16.519], [1.202, 9.311, 18.078]]}, "structure_after_r2SCAN": {"cell_angstrom": [10.5, 10.5, 29.0], "elements": "O Si O Si O O O O O O Si O Si O O O O Si O Si O O O Si O O Si O O O O Si Si Si O O Si O Si O O O O O O O Si Si Si O Si O Si Si O Si O O O O Si O Si Si O O O O O O Si O O Hf O O O O O O O Hf O O Hf O O Hf Hf Hf Hf O O O O O Hf O O O O O Hf O Hf Hf Hf O Hf O Hf Hf O O O Hf O Hf Hf O O O O Hf O O O O O O Hf O O Hf O O Hf O O Hf Hf O O O Tb O Mg O O O O O O Tb O Tb Tb O O Tb O Mg Tb", "tags": "1000110001011011010110111001100111110001110011100010011110000100000001001121121222111222111222112121122121211221121121122122122221122211211222111111111111111111111", "positions_angstrom": [[1.266, 3.121, 10.274], [8.499, 0.38, 6.455], [6.005, 5.307, 8.047], [9.253, 5.872, 6.99], [6.969, 2.421, 12.097], [6.855, 3.898, 10.057], [2.183, 1.842, 8.235], [8.112, 10.235, 7.898], [0.698, 2.908, 6.315], [6.027, 8.889, 9.16], [9.8, 2.844, 7.162], [7.978, 7.092, 10.749], [0.988, 1.829, 9.345], [5.594, 0.103, 7.428], [2.706, 5.265, 11.199], [9.001, 0.837, 11.238], [1.512, 9.627, 7.904], [4.814, 8.317, 10.074], [10.091, 1.973, 8.499], [9.275, 7.457, 9.812], [4.277, 4.155, 9.56], [7.318, 10.379, 5.443], [6.725, 0.813, 9.936], [4.248, 5.256, 10.726], [4.654, 9.197, 11.363], [7.854, 5.862, 6.157], [1.434, 7.113, 6.14], [0.227, 9.536, 12.343], [3.095, 8.386, 9.772], [1.994, 0.681, 5.875], [9.397, 4.352, 7.528], [10.133, 10.2, 10.987], [9.636, 1.376, 16.459], [1.649, 3.993, 11.554], [9.381, 6.876, 12.967], [4.882, 6.682, 10.325], [5.011, 2.874, 6.24], [5.503, 6.865, 5.939], [4.252, 7.87, 5.947], [9.562, 9.058, 9.937], [1.503, 6.924, 12.938], [0.889, 0.502, 10.267], [9.069, 6.907, 8.253], [4.816, 9.271, 5.231], [0.066, 6.789, 10.578], [0.307, 4.737, 12.108], [6.679, 3.938, 11.682], [2.5, 8.381, 8.296], [2.096, 2.129, 6.631], [8.59, 2.023, 6.432], [0.224, 6.368, 12.161], [5.71, 4.23, 5.659], [5.738, 3.947, 8.923], [7.856, 6.671, 12.335], [6.192, 4.702, 18.016], [7.376, 0.918, 11.491], [9.672, 0.105, 17.579], [1.685, 7.072, 7.76], [0.053, 6.23, 6.022], [9.991, 10.393, 6.149], [1.025, 9.971, 6.374], [7.634, 5.039, 12.359], [6.66, 10.376, 8.61], [6.28, 5.552, 6.446], [3.852, 8.416, 7.414], [5.303, 1.534, 5.358], [3.381, 3.003, 6.206], [5.571, 2.79, 7.784], [1.128, 8.597, 5.546], [4.566, 5.637, 15.494], [5.718, 0.02, 5.805], [2.946, 6.941, 5.455], [0.79, 1.979, 19.583], [7.884, 8.563, 17.903], [6.251, 8.556, 21.845], [1.925, 4.755, 15.244], [2.852, 1.532, 15.492], [6.248, 3.309, 21.846], [9.672, 7.514, 17.89], [8.001, 2.983, 23.657], [8.001, 8.234, 23.658], [4.498, 4.424, 22.14], [3.575, -0.429, 13.679], [0.984, -0.54, 19.887], [9.727, 0.669, 19.619], [9.749, 8.557, 21.842], [1.007, 0.541, 23.605], [7.999, 9.672, 22.132], [1.101, 3.497, 18.342], [2.752, 0.801, 19.51], [7.826, 3.466, 18.228], [9.752, 0.583, 21.65], [4.501, 0.541, 23.604], [2.747, 3.31, 21.847], [2.344, 3.273, 12.774], [8.055, 8.565, 15.889], [4.501, 9.671, 22.132], [4.451, -0.562, 19.935], [0.998, 2.981, 23.665], [9.727, 4.525, 18.119], [5.139, 4.579, 11.958], [6.25, 5.833, 21.655], [2.749, 7.087, 23.236], [7.935, 4.695, 19.99], [2.749, 1.834, 23.232], [4.511, 3.355, 18.538], [9.75, 1.837, 23.233], [2.864, 7.37, 17.758], [3.004, -0.378, 15.555], [0.995, 8.234, 23.659], [1.0, 4.422, 22.139], [9.711, 6.11, 19.466], [8.16, 1.964, 19.545], [2.752, 0.587, 21.644], [6.105, 2.212, 18.081], [2.737, 6.17, 19.587], [4.495, 2.981, 23.66], [6.248, 6.086, 19.507], [4.546, 8.715, 18.195], [9.753, 3.306, 21.846], [7.993, 0.544, 23.602], [1.004, 7.166, 19.651], [1.006, 5.794, 23.608], [0.998, 9.673, 22.131], [7.921, 7.203, 19.585], [2.754, 5.837, 21.652], [2.748, 8.562, 21.85], [9.749, 5.833, 21.655], [8.002, 5.793, 23.61], [4.505, 4.697, 20.04], [6.282, 0.793, 19.522], [6.248, 0.584, 21.646], [4.501, 8.231, 23.658], [6.251, 7.085, 23.237], [1.049, 4.691, 20.018], [2.91, -0.419, 17.848], [9.75, 7.089, 23.234], [4.529, 7.243, 19.692], [6.274, -0.582, 18.088], [6.248, 1.836, 23.23], [8.002, 4.423, 22.137], [4.5, 5.79, 23.614], [1.205, 9.131, 15.599], [4.508, 1.929, 19.957], [3.345, 5.482, 13.699], [6.863, 7.475, 13.263], [5.477, 9.23, 13.05], [6.198, 7.379, 17.685], [8.366, 2.321, 16.669], [6.992, 10.331, 12.561], [8.101, -0.603, 19.91], [9.901, 0.845, 14.956], [4.598, 8.942, 16.098], [5.853, 7.307, 15.324], [2.788, 4.754, 18.088], [2.635, 8.763, 12.336], [9.747, 9.204, 14.511], [0.401, 2.372, 16.775], [2.825, 2.304, 18.156], [1.374, 2.733, 14.726], [4.174, 7.498, 13.489], [2.946, 5.82, 16.515], [1.027, 8.67, 17.952]]}, "notes_on_the_results": {"known_limit": "Where our DFT code holds a lanthanide's 4f shell in the core, it uses pslibrary's PAW files with an added f projector. That projector was set by agreement with VASP, so a repeat in VASP isn't wholly independent. "}, "run_times": ["melt and quench of 2 cells with the learned potential PET-MAD, 64 runs (163 atoms): 2,876 to 5,284 s each on 4 vCPUs (AMD EPYC, Intel Xeon).", "r²SCAN relaxation in our DFT code, 128 runs (163 atoms): 132 to 1,214 s each on 16 vCPUs (AMD EPYC, Intel Xeon).", "HSE06 single point in our DFT code, 4 runs (163 atoms): 536 to 1,090 s each on 16 vCPUs (AMD EPYC, Intel Xeon)."]}